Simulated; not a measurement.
{"series": "MoO2(CH3)Br* + H* → MoO2Br* + CH4*, on the clean faces of conductors", "what_changes": "the face", "about": "These values are gathered from the members' own records, and the series may have further members that aren't given here. A pair of members is compared in the methods that have both. The methods disagree on it if two put it in opposite orders, each by more than any stated margin, and it's otherwise too close to tell if one is within that margin. Signs are counted likewise. A percentage is null where the mean size is within the margin. Agreement between methods doesn't show that they're right.", "quantities": [{"quantity": "the reaction's energy, in eV", "methods_and_checks": ["Plane-wave PAW DFT. rev-vdW-DF2 made the structures and vibrations, from starts that learned potentials proposed, and r²SCAN+rVV10, optB88-vdW and RPBE are single points on those structures. optB88-vdW is close kin to rev-vdW-DF2, so their agreement shows little, and RPBE has no dispersion, so it binds large fragments too weakly. A star marks what is adsorbed. Each fragment is alone in its cell on a clean face, where a film that grows is crowded and rough. Energies are electronic, with no zero-point energy unless they say so. Against 9 binding energies of H, O and small molecules on Ru, Rh and Ir, derived from measurements, the mean absolute error was 0.33 eV (29% of the mean size) in rev-vdW-DF2, 0.49 (43%) in r²SCAN+rVV10, 0.33 (29%) in optB88-vdW and 0.29 (25%) in RPBE. In rev-vdW-DF2, all of them were too strong. RPBE's error is mostly that of NH₃ and two alkanes, which it binds too weakly or not at all. In rev-vdW-DF2, 7 differences between them of over 0.2 eV (0.61 on average) were 25% off, and 100% had the right sign. So rev-vdW-DF2 missed our pass mark (0.2 eV and 25%, with differences under 50% off and 85% right in sign). Trends between faces are barely tested. No measured case had a halogen, a precursor or a large ligand, or was on Mo or a compound. In all 26 whole reactions that were checked against tabulated enthalpies (of metal halides, carbonyls and RuO₄), all four methods put the way from the gaseous precursor to the film too far uphill, by a mean 1.6 to 1.9 eV a molecule (47% to 57% of the mean size). Their spread doesn't show this error, and how it's shared among the steps is unknown."], "members": [{"member": "Mo(110)", "rev-vdW-DF2": 0.53, "r²SCAN+rVV10": 0.67, "optB88-vdW": 0.39, "RPBE": 0.01}, {"member": "Mo(111)", "rev-vdW-DF2": 0.04, "r²SCAN+rVV10": 0.12, "optB88-vdW": -0.04, "RPBE": -0.33}, {"member": "Mo(321)", "rev-vdW-DF2": 0.18, "r²SCAN+rVV10": 0.31, "optB88-vdW": 0.1, "RPBE": -0.07}], "agreement": {"margin": 0.05, "all methods but RPBE": {"on_each_member's_sign": {"agree": 2, "disagree": 0, "too_close_to_tell": 1}, "on_each_pair's_order": {"agree": 3, "disagree": 0}}, "all methods": {"on_each_member's_sign": {"agree": 0, "disagree": 2, "too_close_to_tell": 1}, "on_each_pair's_order": {"agree": 3, "disagree": 0}}, "r²SCAN+rVV10 against rev-vdW-DF2": {"on_each_member's_sign": {"agree": 2, "disagree": 0, "too_close_to_tell": 1}, "on_each_pair's_order": {"agree": 3, "disagree": 0}, "mean_difference": 0.117, "mean_absolute_difference_as_percent_of_the_mean_size": 46.7, "mean_absolute_difference_in_changes_between_members_as_percent_of_their_mean_size": 12.2}, "optB88-vdW against rev-vdW-DF2": {"on_each_member's_sign": {"agree": 2, "disagree": 0, "too_close_to_tell": 1}, "on_each_pair's_order": {"agree": 3, "disagree": 0}, "mean_difference": -0.1, "mean_absolute_difference_as_percent_of_the_mean_size": 40.0, "mean_absolute_difference_in_changes_between_members_as_percent_of_their_mean_size": 12.2}, "RPBE against rev-vdW-DF2": {"on_each_member's_sign": {"agree": 0, "disagree": 1, "too_close_to_tell": 2}, "on_each_pair's_order": {"agree": 3, "disagree": 0}, "mean_difference": -0.38, "mean_absolute_difference_as_percent_of_the_mean_size": 152.0, "mean_absolute_difference_in_changes_between_members_as_percent_of_their_mean_size": 55.1}}}, {"quantity": "the barrier, as the rise from the reactants to the highest of them, the top and the products, in eV", "methods_and_checks": ["Plane-wave PAW DFT. rev-vdW-DF2 made the structures and vibrations, from starts that learned potentials proposed, and r²SCAN+rVV10, optB88-vdW and RPBE are single points on those structures. optB88-vdW is close kin to rev-vdW-DF2, so their agreement shows little, and RPBE has no dispersion, so it binds large fragments too weakly. A star marks what is adsorbed. Each fragment is alone in its cell on a clean face, where a film that grows is crowded and rough. Energies are electronic, with no zero-point energy unless they say so. Against 15 barriers of small molecules on Ru, Rh, Ir and NiAl, derived from measurements (three are those of functionals that match molecular beams, one of them RPBE), the mean absolute error was 0.41 eV (46% of the mean size) in rev-vdW-DF2, 0.50 (55%) in r²SCAN+rVV10, 0.35 (39%) in optB88-vdW and 0.16 (18%) in RPBE. On average rev-vdW-DF2 put the 7 from the gas 0.56 eV (77%) too low, the 5 splittings on the surface 0.29 eV (31%) too low and the 3 recombinations 0.28 eV (22%) too high. In rev-vdW-DF2, 29 differences between them of over 0.2 eV (0.87 on average) were 58% off, and 86% had the right sign. So rev-vdW-DF2 missed our pass mark (0.2 eV and 25%, with differences under 50% off and 85% right in sign). RPBE met it. Trends between faces are barely tested. No measured case had a halogen, a precursor or a large ligand, or was on Mo or a silicide. In all 26 whole reactions that were checked against tabulated enthalpies (of metal halides, carbonyls and RuO₄), all four methods put the way from the gaseous precursor to the film too far uphill, by a mean 1.6 to 1.9 eV a molecule (47% to 57% of the mean size). Their spread doesn't show this error, and how it's shared among the steps is unknown."], "members": [{"member": "Mo(110)", "note": "On the lowest proposed path DFT couldn't converge this step's saddle, so the barrier is only an estimate, which may be too high or too low.", "rev-vdW-DF2": 1.66, "r²SCAN+rVV10": 1.83, "optB88-vdW": 1.61, "RPBE": 1.58}, {"member": "Mo(111)", "rev-vdW-DF2": 0.89, "r²SCAN+rVV10": 1.02, "optB88-vdW": 0.87, "RPBE": 0.72}, {"member": "Mo(321)", "note": "On the lowest proposed path DFT couldn't converge this step's saddle, so the barrier is only an estimate, which may be too high or too low.", "rev-vdW-DF2": 1.35, "r²SCAN+rVV10": 1.41, "optB88-vdW": 1.44, "RPBE": 1.44}], "agreement": {"margin": 0.05, "all methods but RPBE": {"on_each_member's_sign": {"agree": 3, "disagree": 0}, "on_each_pair's_order": {"agree": 3, "disagree": 0}}, "all methods": {"on_each_member's_sign": {"agree": 3, "disagree": 0}, "on_each_pair's_order": {"agree": 3, "disagree": 0}}, "r²SCAN+rVV10 against rev-vdW-DF2": {"on_each_member's_sign": {"agree": 3, "disagree": 0}, "on_each_pair's_order": {"agree": 3, "disagree": 0}, "mean_difference": 0.12, "mean_absolute_difference_as_percent_of_the_mean_size": 9.2, "mean_absolute_difference_in_changes_between_members_as_percent_of_their_mean_size": 14.3}, "optB88-vdW against rev-vdW-DF2": {"on_each_member's_sign": {"agree": 3, "disagree": 0}, "on_each_pair's_order": {"agree": 3, "disagree": 0}, "mean_difference": 0.00667, "mean_absolute_difference_as_percent_of_the_mean_size": 4.1, "mean_absolute_difference_in_changes_between_members_as_percent_of_their_mean_size": 18.2}, "RPBE against rev-vdW-DF2": {"on_each_member's_sign": {"agree": 3, "disagree": 0}, "on_each_pair's_order": {"agree": 3, "disagree": 0}, "mean_difference": -0.0533, "mean_absolute_difference_as_percent_of_the_mean_size": 8.7, "mean_absolute_difference_in_changes_between_members_as_percent_of_their_mean_size": 33.8}}}]}